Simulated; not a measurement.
{"formula": "PdB2O4", "space_group": "I-42d", "property": "point defect", "of": {"defect": "interstitial H"}, "method": {"name": "r²SCAN supercell at one k-point, searched from several starting structures in PBEsol, corrected for its size, and set against HSE06's band edges", "program": "VASP 6.6.1, with our DFT code for the band edges and the permittivity, and pydefect 0.10.1 for the correction", "known_error": "Hydrogen's levels were 0.07 eV from measured ones on average in eight semiconductors; formation energies were 0.5 eV off for Schottky and Frenkel pairs, nearly all in halides, and a like calculation of neutral oxygen vacancies was 0.8 eV off."}, "notes": ["Charges from +1 to −1 were calculated, in a supercell of 126 atoms whose images lie 11.7 Å apart. There, at one mean-value k-point, away from Γ, VASP relaxed twelve defect structures with PBEsol, and then, with r²SCAN, the best at each charge that the defect held. A relaxation stops, often at its first step in the second functional, once it is predicted to gain under 4 meV more in the first or 8 meV in the second, and that gain is counted. One that runs out of steps may have up to 50 meV left. The size correction (after Kumagai and Oba) uses a static permittivity of 6.3 to 6.5 by axis.", "Only its likeliest places were calculated, so a lower one may have been missed. Only the nearest neighbours are listed, so longer bonds may be left out. In such a compound of Pd, HSE06's gap may be too wide as well as too narrow, and the levels' depths err with it. The edges' error also passes into the formation energies of charged states, and of those with a shallow or localised carrier.", "The remaining notes are on the crystal's structure and ground state.", "In our tests on compounds of Rh, Ir, Pd, Pt or Au with oxygen or a halogen, the gap in r²SCAN was typically 30 to 50% narrower than HSE06's, which may itself be too wide."], "caution": "Some of these results are doubtful; see the notes after them.", "values": {"host_band_gap_eV": 2.92, "stable_charges": [1, 0], "transition_levels": [{"charges": "+1/0", "above_valence_band_eV": 2.0, "below_conduction_band_eV": 0.92}], "formation_energy_with_fermi_level_at_valence_band_top_eV": {"+1": -0.06, "0": 1.94}, "formation_energy_with_fermi_level_in_mid_gap_eV": 1.4, "growth_for_these_energies": {"favours_the_defect": "most", "chemical_potentials_from_elements_at_0_K_eV": {"H": -1.06}, "in_equilibrium_with": ["elemental Pd", "solid HBO₂ from the Materials Project"]}, "unpaired_electrons": {"+1": 0, "0": 1}, "capture_of_a_carrier": {"charge_before": 0, "captures": "hole", "zero_phonon_line_eV": 2.0, "relaxation_energy_eV": 1.39, "mean_phonon_energy_meV": null, "huang_rhys_factor": null, "classical_barrier_to_nonradiative_capture_eV": null, "emission_peak_if_radiative_eV": null, "emission_width_at_300_K_eV": null}}, "structure": {"cell": {"a": 11.685, "c": 5.709}, "sites": [["Pd", "4a", 0, 0, 0], ["Pd", "8d", 0.4196, 0.25, 0.125], ["B", "8d", 0.9992, 0.25, 0.125], ["B", "16e", 0.1483, 0.6846, 0.4465], ["O", "8d", 0.2487, 0.25, 0.125], ["O", "8d", 0.5893, 0.25, 0.125], ["O", "16e", 0.0698, 0.6625, 0.248], ["O", "16e", 0.0736, 0.1872, 0.2913]], "relaxed_in": "r²SCAN", "starting_structure": "a measured one from the Crystallography Open Database"}, "ground_state": {"method": "r²SCAN", "program": "our DFT code", "energy_above_hull_meV_per_atom": 0, "magnetic_order": "none"}, "notes_on_the_results": {"notes": ["Aligned by the mean electrostatic potential, HSE06's valence-band top lies 1.04 eV below r²SCAN's, and its conduction-band bottom 0.71 eV above r²SCAN's, whose gap is 1.18 eV with the supercell's settings. Unless it is said below, a deep level stays put while those edges move, so its depth changes by that edge's shift.", "At a charge of +1, it has 1 O at 1.00 Å. At a charge of 0, with one unpaired electron and 67% of the atoms' spin on one Pd, it has 1 Pd at 1.48 Å.", "From H₂ gas at 1000 K and 1 bar, whatever else that would form, H⁺ costs −0.41 eV with the Fermi level at the valence-band top.", "At a charge of 0 the defect can capture a hole from the valence-band top, which frees 2.00 eV. The atoms then rearrange, by 5.3 amu^½ Å in mass-weighted distance, and give 1.39 eV to phonons, so the emission peaks at 0.61 eV. Of that relaxation, 0.11 eV is the correction for the cell's size, mostly for the ions' polarisation beyond it. The motion and its forces are only those within the cell. An atom moves by 1.5 Å or more, so that distance is too long if a like site lies nearer. By the forces that set off that motion, the phonons' mean energy is 39 meV, and so the Huang–Rhys factor is 36. That makes the band 0.55 eV wide at half its height in the cold, and 0.69 eV at 300 K. The two states' parabolas cross 0.07 eV up, which is the classical barrier to capture without light. Any error in HSE06's gap passes into these energies. One pair of parabolas doesn't describe so long a move, so the phonons' energy, the Huang–Rhys factor and the barrier can't be trusted. By these energies so much of what the capture frees goes to phonons that it would hardly give light, so its peak and width are only for information. In our tests in GaN, this method's emission peaks were 0.15 to 0.9 eV too low.", "With the Fermi level at the valence-band top, the formation energy is 6.22 eV at a charge of −1. By these runs that charge is never stable, and in a larger cell the defect may not keep it.", "H₂ and O₂ are taken as no richer than at 1000 K and 1 bar, and all else is at 0 K. Steam and hydrogen's other gaseous compounds are counted only as solids at 0 K, so in a crystal that hydrogen reduces easily the true formation energy is higher. With the Fermi level less than 0.06 eV above the valence-band top its energy is below zero, so it would form until it had pushed the Fermi level back."]}, "run_times": {"this_property": ["Our DFT code, r²SCAN single point (42 atoms, 24 k-points): 22 s on 4 vCPUs (Intel Xeon).", "Our DFT code, HSE06 single point with band energies (42 atoms, 45 k-points, bands at 2 k-points): 4.4 min on 16 vCPUs (Intel Xeon).", "Our DFT code, r²SCAN single point with band energies (42 atoms, 45 k-points, bands at 4 k-points): 27 s on 4 vCPUs (Intel Xeon).", "Our DFT code, r²SCAN DFPT Γ-point phonons, permittivity and Born charges with their ground state (42 atoms, 81 k-points, further k-points of its own for the field's response): 5.7 min on 16 vCPUs (AMD EPYC).", "pydefect, finite-size charge corrections, 14 runs: 2 to 4 s each on 4 vCPUs, summing to 41 s.", "Its runs, timed or not, include those on the perfect crystal, and any on an element, but not those behind its hull of competing phases."]}}